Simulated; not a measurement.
{"formula": "Ti2Pt2GaAl", "space_group": "P-6m2", "property": "altermagnetism and spin splitting", "method": {"name": "r²SCAN", "program": "dft", "known_error": "Its classing of a given order agreed with a second analysis for all 137 antiferromagnets in our tests, so it is as sure as the calculated order and structure."}, "notes": ["The values leave out spin–orbit coupling.", "The remaining notes are on the crystal's structure and ground state.", "r²SCAN can give a metal moments that are too large, or that the real one lacks, and can choose the wrong order."], "structure": {"cell": {"a": 4.38, "c": 5.526}, "sites": [["Ti", "2g", 0, 0, 0.2562], ["Pt", "1c", "1/3", "2/3", 0], ["Pt", "1f", "2/3", "1/3", 0.5], ["Ga", "1d", "1/3", "2/3", 0.5], ["Al", "1e", "2/3", "1/3", 0]], "relaxed_in": "r²SCAN", "starting_structure": "a calculated one from the Open Quantum Materials Database"}, "values": {"is_altermagnet": false, "largest_spin_moment_within_a_sphere_μB": 0.43}, "ground_state": {"method": "r²SCAN", "program": "dft", "energy_above_hull_meV_per_atom": 13, "magnetic_order": "antiferromagnetic"}, "notes_on_the_results": {"notes": ["In the calculated order, spins are parallel out to 2.69 Å, and opposed in all of the Ti–Ti pairs at 2.83 Å. The real crystal's pattern can be another.", "It isn't an altermagnet, since a translation takes one spin's atoms to the other's, which makes the two spins' bands the same at every k-point. None of the orders that were searched is one."]}}